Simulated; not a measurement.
{"formula": "ZnSO4", "space_group": "F-43m", "property": "piezoelectric response", "method": {"name": "r²SCAN, from the Berry phases and stresses of strained cells, the Born charges and the vibrations at Γ, at 0 K", "program": "dft", "known_error": "In our tests of r²SCAN on three crystals like wurtzite, d₃₃ was 2 to 20% from the measured one, and a soft crystal's coefficients, or those whose electrons' and atoms' parts largely cancel, can be much further off."}, "notes": ["The remaining notes are on the crystal's structure and ground state.", "A real form can lie above another if it is made at high pressure or temperature. DFT can also misrank two forms, as r²SCAN puts rutile above anatase, and hcp Co above bcc.", "The gap in r²SCAN is typically 20 to 30% too narrow, by our tests."], "caution": "Some of these results are doubtful; see the notes after them.", "values": {"largest_longitudinal_e_C_per_m2": null, "largest_longitudinal_d_pC_per_N": null, "largest_shear_d_pC_per_N": null, "size_of_hydrostatic_d_pC_per_N": null, "largest_longitudinal_g_mV_m_per_N": null, "largest_thickness_coupling_k2_percent": null, "largest_shear_thickness_coupling_k2_percent": null, "largest_clamped_film_e31f_C_per_m2": null, "largest_harvesting_figure_GPa": null, "e_C_per_m2": null, "d_pC_per_N": null}, "structure": {"cell": {"a": 7.789}, "sites": [["Zn", "4a", 0, 0, 0], ["S", "4c", 0.25, 0.25, 0.25], ["O", "16e", 0.1414, 0.1414, 0.1414]], "relaxed_in": "r²SCAN", "starting_structure": "a calculated one from the Materials Project"}, "ground_state": {"method": "r²SCAN", "program": "dft", "energy_above_hull_meV_per_atom": 97, "magnetic_order": "none"}, "notes_on_the_results": {"notes": ["No reliable coefficients were found. A vibration at Γ is imaginary, at 123i cm⁻¹, so in r²SCAN the crystal would distort, unless zero-point motion or heat holds it. The response to a strain is given only at a minimum. That vibration's kinetic energy is 100% O. Moving the atoms along the vibration at 123i cm⁻¹ would lower the space group to I-4, R3 or Cm, or further, depending on how its components are combined.", "The remaining notes are on the crystal's structure and ground state.", "The crystal lies 97 meV per atom above another structure of this formula, one built by analogy with a form of MgSO₄, in space group Cmcm.", "Another structure of this formula, a measured one (COD 9009831) in space group Pnma, lies 94 meV per atom below the crystal."]}, "run_times": {"this_property": ["r²SCAN DFPT Γ-point phonons, permittivity and Born charges with their ground state (6 atoms, 4×4×4 k-mesh, further k-points of its own for the field's response): 24 s on 4 vCPUs (AMD EPYC)."]}}